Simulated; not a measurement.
{"subject": "Diffusion of F in place of O, with one O vacancy, at charge +3, along the (110) twin boundary of HfO2 (monoclinic)", "series": ["Vacancies, alone or with a guest, diffusing along the (110) twin boundary of HfO2 (monoclinic), in which the moving element or its charge changes", "Diffusion of F in place of O, with one O vacancy, at charge +3, along grain boundaries of HfO2 (monoclinic), in which the boundary changes"], "method": "Plane-wave PAW r²SCAN, at a cutoff of 570 eV, with no spin–orbit coupling, zero-point energy, tunnelling or entropy. The periodic cell has 324 sites and one defect, 9.5 Å from its images. Its size is fixed, as are the atoms at its second boundary, 16.4 Å away. The perfect crystal's cell has 240 sites, and meshes that are about as dense. A learned potential proposed the defect's forms and the hops between them, some of several atoms at once, within about 4.5 Å of the boundary. An optimiser of ours then relaxed on r²SCAN's forces the forms that might be lowest, and the forms and saddles of the lowest routes, aiming at 0.03 eV/Å, on 2 k-points and with a Gaussian smearing of 0.01 eV. Those runs had no spin. For some lesser hop it found only a path that stays under the route's top, and no saddle. Hops in which atoms pass from site to site in a ring round the cell were left out. Each relaxed hop was traced from end to end, in steps that move no atom by more than about 0.7 Å, so a short one may have no points but its ends and its top. No frequencies were calculated. Each energy is a single point on 2 k-points, with a search for lower electronic states, extrapolated from a smearing of 0.01 eV. In the hybrids that search is the program's lighter one. The other methods are such single points on r²SCAN's deciding structures, on 2 k-points, scaled to their own volume of HfO2: HSE06 (510 eV, lengths × 1), DD-PBE0 (510 eV, lengths × 1.001) and PBEsol (510 eV, lengths × 0.9974). Lengths, charges and moments are r²SCAN's. DD-PBE0 is a dielectric-dependent hybrid, whose share of exact exchange, 0.22, is one over r²SCAN's electronic permittivity of the host. The cell's charge is fixed, on a uniform background, with no correction for its images. Levels are means over the k-points, counted from the perfect crystal's valence edge. One with little share near the defect is the host's. The cell's charge bends the bands, and so shifts them by tenths of an eV or more. A route is a chain of hops that carries F on without end, at least partly along the named direction, and its migration barrier is its highest point over that defect's lowest form. A guest and its vacancy or extra atom travel together, within about half the cell's width, so routes on which they part are left out. Of the host's atoms only O was sent from site to site, so forms and routes with antisites weren't sought, though any that turned up count. They could raise or lower the barrier. Each migration barrier counts from the lowest state in its own cell, so where the boundary binds the mover it can have a higher one than the crystal and still carry more.", "known_errors": "In random cases with a gap, a second search, twice as hard and on another potential, changed the easiest direction's value by 0.14 eV on average (10% of the mean value), and by over 0.1 eV in 2 of 12, and the other direction's by 0.05 eV on average (3% of the mean value), and by over 0.1 eV in 1 of 10. In tests, mostly of metals' grain boundaries, a new search in a cell of about twice the area changed the easiest direction's value by 0.15 eV on average (8% of the mean value), and by over 0.1 eV in 7 of 12, and the other direction's by 0.13 eV on average (6% of the mean value), and by over 0.1 eV in 3 of 11. One ordered boundary or interface at 0 K isn't a real one, which is more disordered and has many routes.", "lab_check": "This sort missed its lab check, of migration barriers in oxides. The mean error of r²SCAN was 2.69 eV for 6 measured activation energies, none in HfO₂ (75% of their size, with all of ours too low). Differences between movers in one oxide were off by 2.33 eV, or 166% of their measured size. A measured one can include the cost of forming the defect, which a migration barrier doesn't.", "clean_boundary": {"method": "r²SCAN", "crystal": "monoclinic", "disorientation_deg": 91.54, "energy_J_m2": 0.547, "excess_volume_A": 0.09, "roomiest_hole_radius_A": 2.13, "roomiest_hole_radius_in_the_bulk_A": 2.03, "repeat_in_coincidence_cells": 1, "found_by": "A search of 1,166 trials on interatomic potentials, ranked by the learned PET-MAD, varied the grains' slide, the boundary's number of atoms and its repeat, at the crystal's composition. r²SCAN relaxed the lowest candidates, and this is the lowest of those that ended soundly, or the simplest that ties with it. A candidate whose thin grains transformed to their middles fell lower, so this form is metastable in this cell."}, "gap_of_the_perfect_crystal_eV": {"r²SCAN": 4.59, "HSE06": 5.68, "DD-PBE0": 6.15, "PBEsol": 4.0}, "in_the_perfect_crystal": [{"defect": "F in place of O, with one O vacancy", "searched": {"PET-MAD": {"starts": 105, "forms": 80, "paths": 368}, "r²SCAN": {"forms": 20, "paths": 5, "further_tops_looked_at": 1}}, "forms": [{"form": "A", "F": {"neighbours_A": {"Hf": [2.16, 2.18, 2.26], "O": [2.48, 2.52, 2.66]}, "next_atom_beyond_those_A": 2.72, "Voronoi_volume_A3": 13.1, "from_the_nearest_O_site_A": 0.09, "Bader_charge_e": -0.8}, "emptiest_O_site_before_it_was_emptied": {"neighbours_A": {"Hf": [2.04, 2.05, 2.14]}, "next_atom_beyond_those_A": 2.53, "Voronoi_volume_A3": 13.2}, "nearest_atom_to_that_site_now_A": 2.16, "F_to_that_A": 4.01, "levels": {"r²SCAN": {"highest_filled": {"eV": 0.0, "share_near_the_defect": 0.03}, "lowest_empty": {"eV": 4.01, "share_near_the_defect": 0.83}}, "HSE06": {"highest_filled": {"eV": 0.01, "share_near_the_defect": 0.03}, "lowest_empty": {"eV": 5.07, "share_near_the_defect": 0.84}}}, "over_the_lowest_form_eV": {"r²SCAN": 0.0}}, {"form": "B", "F": {"neighbours_A": {"Hf": [2.15, 2.18, 2.27], "O": [2.49, 2.54, 2.66]}, "next_atom_beyond_those_A": 2.74, "Voronoi_volume_A3": 13.4, "from_the_nearest_O_site_A": 0.1, "Bader_charge_e": -0.8}, "emptiest_O_site_before_it_was_emptied": {"neighbours_A": {"Hf": [2.04, 2.05, 2.14]}, "next_atom_beyond_those_A": 2.53, "Voronoi_volume_A3": 13.2}, "nearest_atom_to_that_site_now_A": 2.16, "F_to_that_A": 6.71, "levels": {"r²SCAN": {"highest_filled": {"eV": 0.0, "share_near_the_defect": 0.04}, "lowest_empty": {"eV": 3.99, "share_near_the_defect": 0.83}}, "HSE06": {"highest_filled": {"eV": 0.01, "share_near_the_defect": 0.04}, "lowest_empty": {"eV": 5.05, "share_near_the_defect": 0.83}}}, "over_the_lowest_form_eV": {"r²SCAN": 0.04}}, {"form": "C", "F": {"neighbours_A": {"Hf": [2.16, 2.19, 2.27], "O": [2.49, 2.54, 2.68]}, "next_atom_beyond_those_A": 2.73, "Voronoi_volume_A3": 13.3, "from_the_nearest_O_site_A": 0.08, "Bader_charge_e": -0.8}, "emptiest_O_site_before_it_was_emptied": {"neighbours_A": {"Hf": [2.04, 2.05, 2.14]}, "next_atom_beyond_those_A": 2.53, "Voronoi_volume_A3": 13.2}, "nearest_atom_to_that_site_now_A": 2.17, "F_to_that_A": 3.98, "levels": {"r²SCAN": {"highest_filled": {"eV": -0.01, "share_near_the_defect": 0.02}, "lowest_empty": {"eV": 3.96, "share_near_the_defect": 0.84}}}, "over_the_lowest_form_eV": {"r²SCAN": 0.05}}, {"form": "D", "F": {"neighbours_A": {"Hf": [2.16, 2.22, 2.33], "O": [2.53, 2.57, 2.6, 2.68]}, "next_atom_beyond_those_A": 2.83, "Voronoi_volume_A3": 14.5, "from_the_nearest_O_site_A": 0.24, "Bader_charge_e": -0.81}, "emptiest_O_site_before_it_was_emptied": {"neighbours_A": {"Hf": [2.04, 2.05, 2.14]}, "next_atom_beyond_those_A": 2.53, "Voronoi_volume_A3": 13.2}, "nearest_atom_to_that_site_now_A": 2.16, "F_to_that_A": 2.62, "levels": {"r²SCAN": {"highest_filled": {"eV": -0.01, "share_near_the_defect": 0.02}, "lowest_empty": {"eV": 3.92, "share_near_the_defect": 0.84}}}, "over_the_lowest_form_eV": {"r²SCAN": 0.27}}, {"form": "E", "F": {"neighbours_A": {"Hf": [2.13, 2.24, 2.36], "O": [2.47, 2.51, 2.65]}, "next_atom_beyond_those_A": 2.81, "Voronoi_volume_A3": 14.7, "from_the_nearest_O_site_A": 0.26, "Bader_charge_e": -0.81}, "emptiest_O_site_before_it_was_emptied": {"neighbours_A": {"Hf": [2.04, 2.05, 2.14]}, "next_atom_beyond_those_A": 2.53, "Voronoi_volume_A3": 13.2}, "nearest_atom_to_that_site_now_A": 2.2, "F_to_that_A": 2.61, "levels": {"r²SCAN": {"highest_filled": {"eV": -0.01, "share_near_the_defect": 0.02}, "lowest_empty": {"eV": 3.85, "share_near_the_defect": 0.87}}}, "over_the_lowest_form_eV": {"r²SCAN": 0.33}}], "main_hops": [{"hop": 1, "between_forms": ["D", "E"], "atoms_that_move_A": [["F", 2.4]], "F_at_the_top": {"neighbours_A": {"Hf": [2.02]}, "next_atom_beyond_those_A": 2.54, "Voronoi_volume_A3": 15.8, "Bader_charge_e": -0.81}, "levels": {"r²SCAN": {"highest_filled": {"eV": -0.01, "share_near_the_defect": 0.02}, "lowest_empty": {"eV": 4.37, "share_near_the_defect": 0.77}}}, "top_over_its_two_ends_eV": {"r²SCAN": [0.55, 0.5]}, "top_over_the_lowest_form_eV": {"r²SCAN": 0.83}}, {"hop": 2, "between_forms": ["one that isn't listed", "one that isn't listed"], "atoms_that_move_A": [["O", 2.48]], "O_at_the_top": {"neighbours_A": {"Hf": [2.05, 2.23]}, "next_atom_beyond_those_A": 2.55, "Voronoi_volume_A3": 15.0, "Bader_charge_e": -1.38}, "levels": {"r²SCAN": {"highest_filled": {"eV": -0.0, "share_near_the_defect": 0.05}, "lowest_empty": {"eV": 4.24, "share_near_the_defect": 0.81}}}, "top_over_the_lowest_form_eV": {"r²SCAN": 0.93}}, {"hop": 3, "between_forms": ["one that isn't listed", "D"], "atoms_that_move_A": [["O", 2.19]], "O_at_the_top": {"neighbours_A": {"Hf": [1.89, 1.93]}, "next_atom_beyond_those_A": 2.42, "Voronoi_volume_A3": 15.5, "Bader_charge_e": -1.29}, "levels": {"r²SCAN": {"highest_filled": {"eV": -0.02, "share_near_the_defect": 0.04}, "lowest_empty": {"eV": 4.71, "share_near_the_defect": 0.13}}}, "top_over_the_lowest_form_eV": {"r²SCAN": 0.95}}, {"hop": 4, "between_forms": ["A", "one that isn't listed"], "atoms_that_move_A": [["O", 2.25]], "O_at_the_top": {"neighbours_A": {"Hf": [1.9, 1.9]}, "next_atom_beyond_those_A": 2.53, "Voronoi_volume_A3": 15.7, "Bader_charge_e": -1.29}, "levels": {"r²SCAN": {"highest_filled": {"eV": -0.0, "share_near_the_defect": 0.2}, "lowest_empty": {"eV": 4.72, "share_near_the_defect": 0.15}}, "HSE06": {"highest_filled": {"eV": -0.0, "share_near_the_defect": 0.1}, "lowest_empty": {"eV": 5.83, "share_near_the_defect": 0.15}}}, "top_over_the_lowest_form_eV": {"r²SCAN": 0.97}}, {"hop": 5, "between_forms": ["A", "E"], "atoms_that_move_A": [["O", 2.42]], "O_at_the_top": {"neighbours_A": {"Hf": [2.05, 2.19]}, "next_atom_beyond_those_A": 2.65, "Voronoi_volume_A3": 15.2, "Bader_charge_e": -1.38}, "levels": {"r²SCAN": {"highest_filled": {"eV": -0.01, "share_near_the_defect": 0.04}, "lowest_empty": {"eV": 4.12, "share_near_the_defect": 0.84}}, "HSE06": {"highest_filled": {"eV": 0.0, "share_near_the_defect": 0.03}, "lowest_empty": {"eV": 5.15, "share_near_the_defect": 0.85}}}, "top_over_its_two_ends_eV": {"r²SCAN": [1.0, 0.67]}, "top_over_the_lowest_form_eV": {"r²SCAN": 1.0}}], "lowest_route_in_any_direction": {"hops_in_a_repeat": 10, "repeat_A": 5.18, "highest_hop": 5, "migration_barrier_eV": {"r²SCAN": 1.0, "HSE06": 1.03, "DD-PBE0": 1.02, "PBEsol": 0.96}}}], "at_the_boundary": [{"defect": "F in place of O, with one O vacancy", "searched": {"PET-MAD": {"starts": 292, "forms": 279, "paths": 277}, "r²SCAN": {"forms": 43, "paths": 27, "further_tops_looked_at": 7}}, "forms": [{"form": "A", "F": {"height_A": 3.66, "neighbours_A": {"Hf": [2.15, 2.27, 2.39], "O": [2.43, 2.6, 2.66, 2.74]}, "next_atom_beyond_those_A": 2.78, "Voronoi_volume_A3": 13.9, "from_the_nearest_O_site_A": 0.18, "Bader_charge_e": -0.81}, "emptiest_O_site_before_it_was_emptied": {"height_A": 3.66, "neighbours_A": {"Hf": [2.05, 2.1, 2.15]}, "next_atom_beyond_those_A": 2.49, "Voronoi_volume_A3": 13.4}, "nearest_atom_to_that_site_now_A": 1.97, "F_to_that_A": 5.23, "levels": {"r²SCAN": {"highest_filled": {"eV": 0.32, "share_near_the_defect": 0.0}, "lowest_empty": {"eV": 3.91, "share_near_the_defect": 0.8}}, "HSE06": {"highest_filled": {"eV": 0.35, "share_near_the_defect": 0.0}, "lowest_empty": {"eV": 4.96, "share_near_the_defect": 0.8}}}, "over_the_lowest_form_eV": {"r²SCAN": 0.0}}, {"form": "B", "F": {"height_A": 3.65, "neighbours_A": {"Hf": [2.17, 2.31, 2.35], "O": [2.41, 2.59, 2.65, 2.7, 2.79]}, "next_atom_beyond_those_A": 2.81, "Voronoi_volume_A3": 14.0, "from_the_nearest_O_site_A": 0.26, "Bader_charge_e": -0.81}, "emptiest_O_site_before_it_was_emptied": {"height_A": 3.66, "neighbours_A": {"Hf": [2.05, 2.1, 2.15]}, "next_atom_beyond_those_A": 2.49, "Voronoi_volume_A3": 13.4}, "nearest_atom_to_that_site_now_A": 1.97, "F_to_that_A": 5.24, "levels": {"r²SCAN": {"highest_filled": {"eV": 0.3, "share_near_the_defect": 0.0}, "lowest_empty": {"eV": 3.9, "share_near_the_defect": 0.8}}, "HSE06": {"highest_filled": {"eV": 0.34, "share_near_the_defect": 0.0}, "lowest_empty": {"eV": 4.95, "share_near_the_defect": 0.81}}}, "over_the_lowest_form_eV": {"r²SCAN": 0.02}}, {"form": "C", "F": {"height_A": 0.02, "neighbours_A": {"Hf": [2.17, 2.24, 2.39], "O": [2.5, 2.55, 2.58, 2.59, 2.71]}, "next_atom_beyond_those_A": 2.89, "Voronoi_volume_A3": 13.7, "from_the_nearest_O_site_A": 0.12, "Bader_charge_e": -0.82}, "emptiest_O_site_before_it_was_emptied": {"height_A": 0.01, "neighbours_A": {"Hf": [2.08, 2.11, 2.16]}, "next_atom_beyond_those_A": 2.53, "Voronoi_volume_A3": 13.4}, "nearest_atom_to_that_site_now_A": 2.12, "F_to_that_A": 3.76, "levels": {"r²SCAN": {"highest_filled": {"eV": 0.22, "share_near_the_defect": 0.0}, "lowest_empty": {"eV": 4.16, "share_near_the_defect": 0.81}}}, "over_the_lowest_form_eV": {"r²SCAN": 0.04}}, {"form": "D", "F": {"height_A": 0.02, "neighbours_A": {"Hf": [2.16, 2.17]}, "next_atom_beyond_those_A": 2.5, "Voronoi_volume_A3": 14.6, "from_the_nearest_O_site_A": 0.36, "Bader_charge_e": -0.82}, "emptiest_O_site_before_it_was_emptied": {"height_A": 0.35, "neighbours_A": {"Hf": [2.0, 2.08, 2.2]}, "next_atom_beyond_those_A": 2.56, "Voronoi_volume_A3": 12.8}, "nearest_atom_to_that_site_now_A": 2.1, "F_to_that_A": 2.32, "levels": {"r²SCAN": {"highest_filled": {"eV": 0.24, "share_near_the_defect": 0.0}, "lowest_empty": {"eV": 4.04, "share_near_the_defect": 0.8}}}, "over_the_lowest_form_eV": {"r²SCAN": 0.35}}, {"form": "E", "F": {"height_A": 2.16, "neighbours_A": {"Hf": [2.16, 2.17, 2.33], "O": [2.53, 2.54, 2.58, 2.61]}, "next_atom_beyond_those_A": 2.83, "Voronoi_volume_A3": 13.6, "from_the_nearest_O_site_A": 0.26, "Bader_charge_e": -0.81}, "emptiest_O_site_before_it_was_emptied": {"height_A": 0.35, "neighbours_A": {"Hf": [2.0, 2.08, 2.2]}, "next_atom_beyond_those_A": 2.56, "Voronoi_volume_A3": 12.8}, "nearest_atom_to_that_site_now_A": 2.17, "F_to_that_A": 3.45, "levels": {"r²SCAN": {"highest_filled": {"eV": 0.21, "share_near_the_defect": 0.0}, "lowest_empty": {"eV": 4.0, "share_near_the_defect": 0.83}}}, "over_the_lowest_form_eV": {"r²SCAN": 0.42}}, {"form": "F", "F": {"height_A": 0.21, "neighbours_A": {"Hf": [2.22, 2.28, 2.33], "O": [2.46, 2.59, 2.65, 2.76]}, "next_atom_beyond_those_A": 2.91, "Voronoi_volume_A3": 14.8, "from_the_nearest_O_site_A": 0.23, "Bader_charge_e": -0.83}, "emptiest_O_site_before_it_was_emptied": {"height_A": 0.01, "neighbours_A": {"Hf": [2.08, 2.11, 2.16]}, "next_atom_beyond_those_A": 2.53, "Voronoi_volume_A3": 13.4}, "nearest_atom_to_that_site_now_A": 2.1, "F_to_that_A": 2.5, "levels": {"r²SCAN": {"highest_filled": {"eV": 0.22, "share_near_the_defect": 0.0}, "lowest_empty": {"eV": 3.87, "share_near_the_defect": 0.83}}}, "over_the_lowest_form_eV": {"r²SCAN": 0.54}}, {"form": "G", "F": {"height_A": 0.34, "neighbours_A": {"Hf": [2.14, 2.21, 2.36], "O": [2.48, 2.62, 2.63, 2.68]}, "next_atom_beyond_those_A": 2.77, "Voronoi_volume_A3": 13.2, "from_the_nearest_O_site_A": 0.2, "Bader_charge_e": -0.81}, "emptiest_O_site_before_it_was_emptied": {"height_A": 2.08, "neighbours_A": {"Hf": [2.04, 2.1, 2.21]}, "next_atom_beyond_those_A": 2.61, "Voronoi_volume_A3": 13.7}, "nearest_atom_to_that_site_now_A": 2.26, "F_to_that_A": 3.29, "levels": {"r²SCAN": {"highest_filled": {"eV": 0.19, "share_near_the_defect": 0.0}, "lowest_empty": {"eV": 3.79, "share_near_the_defect": 0.84}}}, "over_the_lowest_form_eV": {"r²SCAN": 0.58}}, {"form": "H", "F": {"height_A": 0.01, "neighbours_A": {"Hf": [2.18, 2.2, 2.35], "O": [2.48, 2.54, 2.57, 2.68, 2.7]}, "next_atom_beyond_those_A": 2.84, "Voronoi_volume_A3": 13.6, "from_the_nearest_O_site_A": 0.18, "Bader_charge_e": -0.81}, "emptiest_O_site_before_it_was_emptied": {"height_A": 3.8, "neighbours_A": {"Hf": [2.12, 2.17, 2.24, 2.29]}, "next_atom_beyond_those_A": 2.56, "Voronoi_volume_A3": 12.4}, "nearest_atom_to_that_site_now_A": 2.12, "F_to_that_A": 5.89, "levels": {"r²SCAN": {"highest_filled": {"eV": 0.24, "share_near_the_defect": 0.0}, "lowest_empty": {"eV": 4.1, "share_near_the_defect": 0.75}}}, "over_the_lowest_form_eV": {"r²SCAN": 0.6}}, {"form": "I", "F": {"height_A": 0.02, "neighbours_A": {"Hf": [2.2, 2.22, 2.29], "O": [2.5, 2.56, 2.56, 2.63]}, "next_atom_beyond_those_A": 2.77, "Voronoi_volume_A3": 13.5, "from_the_nearest_O_site_A": 0.09, "Bader_charge_e": -0.81}, "emptiest_O_site_before_it_was_emptied": {"height_A": 1.72, "neighbours_A": {"Hf": [2.11, 2.12, 2.26, 2.27]}, "next_atom_beyond_those_A": 2.56, "Voronoi_volume_A3": 12.2}, "nearest_atom_to_that_site_now_A": 2.1, "F_to_that_A": 4.09, "levels": {"r²SCAN": {"highest_filled": {"eV": 0.24, "share_near_the_defect": 0.0}, "lowest_empty": {"eV": 3.87, "share_near_the_defect": 0.8}}}, "over_the_lowest_form_eV": {"r²SCAN": 0.64}}], "main_hops": [{"hop": 1, "between_forms": ["D", "F"], "atoms_that_move_A": [["F", 2.17]], "F_at_the_top": {"height_A": 0.06, "neighbours_A": {"Hf": [2.19, 2.47, 2.67, 2.79], "O": [2.46, 2.54, 2.69, 2.79]}, "next_atom_beyond_those_A": 3.06, "Voronoi_volume_A3": 16.1, "Bader_charge_e": -0.84}, "levels": {"r²SCAN": {"highest_filled": {"eV": 0.23, "share_near_the_defect": 0.0}, "lowest_empty": {"eV": 4.31, "share_near_the_defect": 0.7}}}, "top_over_its_two_ends_eV": {"r²SCAN": [0.46, 0.27]}, "top_over_the_lowest_form_eV": {"r²SCAN": 0.81}}, {"hop": 2, "between_forms": ["one that isn't listed", "one that isn't listed"], "atoms_that_move_A": [["O", 2.18]], "O_at_the_top": {"height_A": 0.02, "neighbours_A": {"Hf": [2.01, 2.02]}, "next_atom_beyond_those_A": 2.65, "Voronoi_volume_A3": 15.2, "Bader_charge_e": -1.36}, "levels": {"r²SCAN": {"highest_filled": {"eV": 0.24, "share_near_the_defect": 0.0}, "lowest_empty": {"eV": 4.05, "share_near_the_defect": 0.79}}}, "top_over_the_lowest_form_eV": {"r²SCAN": 1.01}}, {"hop": 3, "between_forms": ["one that isn't listed", "one that isn't listed"], "atoms_that_move_A": [["O", 1.97]], "O_at_the_top": {"height_A": 0.82, "neighbours_A": {"Hf": [2.0, 2.01]}, "next_atom_beyond_those_A": 2.59, "Voronoi_volume_A3": 14.7, "Bader_charge_e": -1.37}, "levels": {"r²SCAN": {"highest_filled": {"eV": 0.27, "share_near_the_defect": 0.0}, "lowest_empty": {"eV": 4.22, "share_near_the_defect": 0.81}}}, "top_over_the_lowest_form_eV": {"r²SCAN": 1.01}}, {"hop": 4, "between_forms": ["one that isn't listed", "F"], "atoms_that_move_A": [["O", 1.8]], "O_at_the_top": {"height_A": 0.66, "neighbours_A": {"Hf": [1.96, 1.98]}, "next_atom_beyond_those_A": 2.7, "Voronoi_volume_A3": 15.7, "Bader_charge_e": -1.34}, "levels": {"r²SCAN": {"highest_filled": {"eV": 0.24, "share_near_the_defect": 0.0}, "lowest_empty": {"eV": 4.29, "share_near_the_defect": 0.75}}, "HSE06": {"highest_filled": {"eV": 0.27, "share_near_the_defect": 0.0}, "lowest_empty": {"eV": 5.31, "share_near_the_defect": 0.77}}}, "top_over_the_lowest_form_eV": {"r²SCAN": 1.04}}, {"hop": 5, "between_forms": ["H", "I"], "atoms_that_move_A": [["O", 1.67]], "O_at_the_top": {"height_A": 2.7, "neighbours_A": {"Hf": [2.01, 2.03]}, "next_atom_beyond_those_A": 2.76, "Voronoi_volume_A3": 15.4, "Bader_charge_e": -1.38}, "levels": {"r²SCAN": {"highest_filled": {"eV": 0.25, "share_near_the_defect": 0.0}, "lowest_empty": {"eV": 4.13, "share_near_the_defect": 0.75}}, "HSE06": {"highest_filled": {"eV": 0.27, "share_near_the_defect": 0.0}, "lowest_empty": {"eV": 5.16, "share_near_the_defect": 0.76}}}, "top_over_its_two_ends_eV": {"r²SCAN": [0.48, 0.44]}, "top_over_the_lowest_form_eV": {"r²SCAN": 1.08}}, {"hop": 6, "between_forms": ["E", "G"], "atoms_that_move_A": [["F", 3.49]], "F_at_the_top": {"height_A": 0.75, "neighbours_A": {"Hf": [2.14, 2.37], "O": [2.52, 2.55, 2.61, 2.65]}, "next_atom_beyond_those_A": 2.85, "Voronoi_volume_A3": 15.7, "Bader_charge_e": -0.83}, "levels": {"r²SCAN": {"highest_filled": {"eV": 0.2, "share_near_the_defect": 0.0}, "lowest_empty": {"eV": 4.0, "share_near_the_defect": 0.82}}, "HSE06": {"highest_filled": {"eV": 0.22, "share_near_the_defect": 0.0}, "lowest_empty": {"eV": 5.05, "share_near_the_defect": 0.83}}}, "top_over_its_two_ends_eV": {"r²SCAN": [1.06, 0.9]}, "top_over_the_lowest_form_eV": {"r²SCAN": 1.47}}], "lowest_route_along_[001]": {"hops_in_a_repeat": 15, "repeat_A": {"[001]": 5.3, "normal to [001]": 0.0}, "highest_hop": 5, "migration_barrier_eV": {"r²SCAN": 1.08, "HSE06": 1.12, "DD-PBE0": 1.11, "PBEsol": 1.09}}, "lowest_route_along_the_normal_to_[001]": {"hops_in_a_repeat": 28, "repeat_A": {"[001]": 0.84, "normal to [001]": 7.23}, "highest_hop": 6, "migration_barrier_eV": {"r²SCAN": 1.47, "HSE06": 1.5, "DD-PBE0": 1.49, "PBEsol": 1.37}}}], "result": {"in the perfect crystal": {"migration_barrier_eV": {"r²SCAN": 1.0, "HSE06": 1.03, "DD-PBE0": 1.02, "PBEsol": 0.96}}, "along [001]": {"migration_barrier_eV": {"r²SCAN": 1.08, "HSE06": 1.12, "DD-PBE0": 1.11, "PBEsol": 1.09}}, "along the normal to [001]": {"migration_barrier_eV": {"r²SCAN": 1.47, "HSE06": 1.5, "DD-PBE0": 1.49, "PBEsol": 1.37}}, "easiest_direction_less_the_perfect_crystal_eV": {"r²SCAN": 0.08, "HSE06": 0.08, "DD-PBE0": 0.08, "PBEsol": 0.14}, "agreement": "The methods agree on the sign. In r²SCAN, HSE06, DD-PBE0 and PBEsol the migration barrier is higher along the boundary. They span 0.06 eV, or 43% of the largest. A charged cell gives no segregation energy, so this doesn't say whether the boundary carries more or less than the crystal. A barrier can be higher only because the defect is bound.", "log10_rates": {"about": "The common logarithm of (kT/h) exp(−E/kT), per second, with that migration barrier as E. The prefactor is assumed, and entropies and correlation are left out, so it may be off by a few powers of ten. It's for a defect that is already there.", "at_400_C": {"easiest direction": {"r²SCAN": 5.1, "HSE06": 4.8, "DD-PBE0": 4.8, "PBEsol": 5.0, "spread": 0.3}, "perfect crystal": {"r²SCAN": 5.7, "HSE06": 5.4, "DD-PBE0": 5.5, "PBEsol": 6.0, "spread": 0.6}}, "at_1000_C": {"easiest direction": {"r²SCAN": 9.1, "HSE06": 9.0, "DD-PBE0": 9.0, "PBEsol": 9.1, "spread": 0.1}, "perfect crystal": {"r²SCAN": 9.5, "HSE06": 9.3, "DD-PBE0": 9.4, "PBEsol": 9.6, "spread": 0.3}}}}, "structures": {"of": "F in place of O, with one O vacancy, at the boundary, relaxed in r²SCAN", "cell_A": [[9.7484, 7.2311, 0.0], [-6.1364, 7.2311, 0.0], [0.0, 0.0, 32.7046]], "boundary_at_z_A": 16.35, "symbols": "Hf Hf Hf Hf Hf Hf Hf Hf Hf Hf Hf Hf O O O O O O O O O O O O O O O O O O O O O O O O O O O O O O Hf Hf Hf Hf Hf Hf Hf Hf Hf Hf Hf Hf Hf Hf Hf Hf Hf Hf Hf Hf Hf Hf Hf Hf Hf Hf Hf Hf Hf Hf Hf Hf Hf Hf Hf Hf Hf Hf Hf Hf Hf Hf Hf Hf Hf Hf Hf Hf Hf Hf Hf Hf Hf Hf Hf Hf Hf Hf Hf Hf Hf Hf Hf Hf Hf Hf Hf Hf Hf Hf Hf Hf Hf Hf Hf Hf Hf Hf Hf Hf Hf Hf Hf Hf Hf Hf Hf Hf Hf Hf Hf Hf Hf Hf Hf Hf O O O O O O O O O O O O O O O O O O O O O O O O O O O O O O O O O O O O O O O O O O O O O O O O O O O O O O O O O O O O O O O O O O O O O O O O O O O O O O O O O O O O O O O O O O O O O O O O O O O O O O O O O O O O O O O O O O O O O O O O O O O O O O O O O O O O O O O O O O O O O O O O O O O O O O O O O O O O O O O O O O O O O O O O O O O O O O O O O O O O O O O O F", "lowest_form_A": [[1.39, 6.67, 0.08], [4.88, 0.76, 1.82], [4.46, 4.38, 30.88], [1.81, 3.05, 32.62], [0.55, 13.9, 0.08], [4.03, 8.0, 1.82], [3.61, 11.61, 30.88], [0.97, 10.28, 32.62], [5.84, 13.9, 0.08], [9.33, 8.0, 1.82], [8.91, 11.61, 30.88], [6.26, 10.28, 32.62], [3.87, 0.85, 0.01], [1.18, 1.12, 0.36], [-0.11, 6.23, 1.72], [2.53, 6.29, 1.74], [2.33, 3.21, 1.88], [1.91, 6.83, 30.82], [2.95, 2.68, 30.96], [0.32, 2.62, 30.99], [0.76, 4.74, 32.35], [3.45, 4.46, 32.7], [3.03, 8.08, 0.01], [0.34, 8.35, 0.36], [-0.95, 13.46, 1.72], [1.69, 13.52, 1.74], [1.49, 10.44, 1.88], [1.07, 14.06, 30.82], [2.11, 9.91, 30.96], [-0.53, 9.85, 30.99], [-0.08, 11.97, 32.35], [2.61, 11.69, 32.7], [8.32, 8.08, 0.01], [5.64, 8.35, 0.36], [4.35, 13.46, 1.72], [6.98, 13.52, 1.74], [6.78, 10.44, 1.88], [6.36, 14.06, 30.82], [7.4, 9.91, 30.96], [4.77, 9.85, 30.99], [5.22, 11.97, 32.35], [7.9, 11.69, 32.7], [3.91, 4.57, 2.02], [1.31, 6.49, 3.43], [1.28, 3.03, 3.6], [3.98, 4.33, 5.51], [3.92, 0.9, 5.66], [1.32, 2.79, 7.03], [0.42, 6.58, 7.18], [3.95, 0.64, 9.12], [3.07, 4.41, 9.32], [0.44, 6.29, 10.56], [0.42, 2.86, 10.85], [3.1, 4.26, 12.75], [3.24, 0.86, 12.84], [0.48, 2.65, 14.32], [-0.58, 6.47, 14.67], [2.87, 0.7, 16.24], [2.78, 4.17, 16.38], [0.07, 2.83, 18.18], [0.14, 6.29, 18.45], [2.74, 4.35, 19.79], [3.64, 0.6, 19.99], [0.08, 6.52, 21.88], [0.97, 2.73, 22.04], [3.56, 0.83, 23.4], [3.61, 4.27, 23.58], [0.9, 2.98, 25.48], [0.95, 6.42, 25.68], [3.54, 4.52, 27.03], [4.44, 0.73, 27.19], [0.88, 6.65, 29.09], [1.75, 2.89, 29.25], [4.35, 0.95, 30.65], [3.07, 11.8, 2.02], [0.47, 13.72, 3.44], [0.44, 10.26, 3.59], [3.13, 11.55, 5.49], [3.08, 8.12, 5.67], [0.47, 10.01, 7.02], [-0.43, 13.81, 7.22], [3.11, 7.87, 9.13], [2.2, 11.63, 9.29], [-0.38, 13.56, 10.69], [-0.41, 10.12, 10.85], [2.28, 11.5, 12.74], [2.32, 8.07, 12.87], [-0.31, 9.94, 14.38], [-1.32, 13.72, 14.56], [2.13, 7.85, 16.24], [1.89, 11.38, 16.44], [-0.78, 10.08, 18.2], [-0.7, 13.53, 18.44], [1.89, 11.59, 19.81], [2.79, 7.82, 19.98], [-0.77, 13.75, 21.88], [0.12, 9.96, 22.05], [2.71, 8.06, 23.4], [2.77, 11.5, 23.59], [0.06, 10.21, 25.48], [0.11, 13.65, 25.68], [2.7, 11.75, 27.03], [3.6, 7.96, 27.19], [0.04, 13.88, 29.09], [0.91, 10.12, 29.25], [3.5, 8.18, 30.65], [8.37, 11.8, 2.02], [5.76, 13.72, 3.42], [5.73, 10.26, 3.59], [8.43, 11.56, 5.5], [8.36, 8.13, 5.66], [5.77, 10.02, 7.02], [4.86, 13.82, 7.14], [8.4, 7.86, 9.11], [7.53, 11.62, 9.31], [4.89, 13.49, 10.44], [4.87, 10.11, 10.85], [7.56, 11.44, 12.75], [7.56, 7.95, 12.88], [4.98, 9.91, 14.39], [3.81, 13.67, 14.78], [7.36, 7.96, 16.29], [7.19, 11.44, 16.45], [4.51, 10.07, 18.21], [4.61, 13.52, 18.49], [7.21, 11.59, 19.82], [8.09, 7.83, 20.0], [4.53, 13.75, 21.9], [5.42, 9.96, 22.05], [8.01, 8.06, 23.4], [8.07, 11.5, 23.6], [5.35, 10.21, 25.48], [5.4, 13.65, 25.68], [8.0, 11.75, 27.03], [8.89, 7.96, 27.19], [5.33, 13.88, 29.09], [6.2, 10.12, 29.25], [8.8, 8.18, 30.65], [-0.29, 2.84, 2.1], [1.18, 1.02, 3.25], [3.85, 0.57, 3.66], [0.06, 4.77, 3.83], [2.73, 4.75, 3.85], [2.54, 2.62, 5.28], [-0.11, 2.57, 5.32], [1.38, 6.86, 5.45], [4.01, 6.34, 5.98], [0.38, 4.58, 6.8], [3.04, 4.02, 7.33], [0.04, 1.11, 7.45], [2.69, 1.07, 7.48], [1.67, 6.14, 8.88], [4.32, 6.12, 8.96], [1.36, 3.16, 9.08], [3.99, 2.62, 9.64], [0.32, 0.8, 10.51], [2.86, 0.3, 10.95], [4.52, 4.64, 11.06], [1.84, 4.63, 11.1], [1.7, 2.48, 12.53], [4.37, 2.55, 12.58], [3.23, 6.25, 13.07], [4.62, 4.38, 14.43], [2.01, 4.06, 14.47], [1.79, 0.58, 14.26], [4.47, 1.05, 14.61], [3.16, 6.16, 15.94], [0.45, 6.5, 16.38], [1.26, 2.4, 16.29], [3.85, 2.48, 16.66], [4.19, 4.64, 18.01], [1.54, 4.48, 17.95], [2.65, 0.38, 18.21], [5.29, 0.81, 18.55], [3.72, 2.6, 19.52], [1.03, 3.1, 19.99], [4.0, 6.07, 20.13], [1.35, 6.08, 20.18], [2.35, 1.02, 21.6], [5.0, 1.06, 21.64], [2.68, 3.97, 21.77], [0.04, 4.51, 22.3], [3.63, 6.27, 23.08], [0.98, 6.84, 23.66], [4.83, 2.5, 23.77], [2.18, 2.55, 23.81], [2.33, 4.7, 25.22], [-0.32, 4.75, 25.26], [3.52, 0.42, 25.39], [0.86, 0.97, 25.94], [4.49, 2.74, 26.75], [1.85, 3.26, 27.25], [-0.5, 6.19, 27.4], [2.15, 6.24, 27.44], [3.17, 1.14, 28.86], [0.5, 1.15, 28.9], [3.45, 4.19, 29.05], [0.76, 4.64, 29.47], [-0.7, 6.46, 30.63], [-1.13, 10.07, 2.1], [0.34, 8.25, 3.25], [3.01, 7.79, 3.67], [-0.78, 11.99, 3.83], [1.88, 11.98, 3.84], [1.7, 9.84, 5.28], [-0.95, 9.79, 5.33], [0.53, 14.09, 5.47], [3.18, 13.57, 5.93], [-0.46, 11.8, 6.81], [2.18, 11.26, 7.31], [-0.81, 8.34, 7.49], [1.85, 8.3, 7.49], [0.84, 13.37, 8.91], [3.49, 13.32, 8.88], [0.51, 10.38, 9.07], [3.16, 9.87, 9.62], [-0.59, 8.06, 10.57], [2.05, 7.62, 10.91], [3.69, 11.91, 11.05], [1.04, 11.83, 11.09], [0.84, 9.73, 12.55], [3.48, 9.79, 12.58], [-0.17, 13.76, 12.74], [2.67, 13.52, 12.97], [3.8, 11.63, 14.44], [1.2, 11.37, 14.47], [1.0, 8.07, 14.48], [3.67, 8.25, 14.58], [2.25, 13.41, 16.04], [-0.4, 13.77, 16.37], [0.36, 9.84, 16.36], [3.0, 9.71, 16.63], [3.35, 11.86, 18.02], [0.7, 11.78, 18.02], [1.8, 7.59, 18.2], [4.41, 8.04, 18.52], [2.86, 9.83, 19.52], [0.19, 10.34, 20.01], [3.16, 13.3, 20.15], [0.51, 13.33, 20.19], [1.51, 8.23, 21.6], [4.16, 8.29, 21.63], [1.84, 11.2, 21.79], [-0.81, 11.75, 22.31], [2.79, 13.5, 23.09], [0.14, 14.07, 23.66], [3.98, 9.73, 23.77], [1.34, 9.78, 23.82], [1.49, 11.93, 25.22], [-1.16, 11.98, 25.26], [2.68, 7.65, 25.39], [0.02, 8.21, 25.94], [3.65, 9.97, 26.75], [1.0, 10.49, 27.25], [-1.34, 13.42, 27.4], [1.31, 13.47, 27.44], [2.33, 8.37, 28.86], [-0.34, 8.38, 28.9], [2.61, 11.42, 29.05], [-0.08, 11.87, 29.47], [-1.54, 13.69, 30.63], [4.16, 10.07, 2.1], [5.63, 8.25, 3.25], [8.3, 7.8, 3.67], [4.52, 11.99, 3.82], [7.18, 11.98, 3.84], [6.99, 9.85, 5.29], [4.34, 9.79, 5.32], [5.85, 14.1, 5.43], [8.47, 13.57, 5.96], [4.84, 11.8, 6.78], [7.49, 11.26, 7.32], [4.5, 8.35, 7.48], [7.14, 8.3, 7.49], [6.14, 13.37, 8.83], [8.78, 13.34, 8.95], [5.81, 10.42, 9.08], [8.47, 9.86, 9.6], [4.73, 8.09, 10.54], [7.39, 7.66, 10.88], [8.96, 11.87, 11.06], [6.29, 11.9, 11.11], [6.12, 9.75, 12.54], [8.8, 9.72, 12.58], [7.66, 13.47, 13.08], [9.1, 11.62, 14.38], [6.5, 11.33, 14.5], [6.3, 8.18, 14.53], [8.9, 8.25, 14.66], [7.58, 13.43, 15.97], [4.9, 13.75, 16.43], [5.67, 9.82, 16.41], [8.31, 9.77, 16.64], [8.65, 11.87, 18.02], [5.99, 11.79, 18.04], [7.06, 7.65, 18.24], [9.72, 8.03, 18.53], [8.19, 9.84, 19.52], [5.49, 10.33, 20.01], [8.46, 13.3, 20.15], [5.81, 13.33, 20.21], [6.81, 8.24, 21.6], [9.46, 8.29, 21.64], [7.14, 11.2, 21.79], [4.49, 11.75, 22.31], [8.09, 13.5, 23.09], [5.44, 14.07, 23.66], [9.28, 9.73, 23.77], [6.63, 9.78, 23.82], [6.79, 11.94, 25.23], [4.14, 11.98, 25.26], [7.97, 7.65, 25.39], [5.32, 8.2, 25.94], [8.94, 9.97, 26.75], [6.3, 10.49, 27.25], [3.96, 13.42, 27.4], [6.61, 13.47, 27.44], [7.62, 8.37, 28.86], [4.96, 8.38, 28.9], [7.9, 11.42, 29.05], [5.22, 11.87, 29.47], [3.75, 13.69, 30.63], [0.53, 6.49, 12.7]], "top_of_the_easiest_route_A": [[1.39, 6.67, 0.08], [4.88, 0.76, 1.82], [4.46, 4.38, 30.88], [1.81, 3.05, 32.62], [0.55, 13.9, 0.08], [4.03, 8.0, 1.82], [3.61, 11.61, 30.88], [0.97, 10.28, 32.62], [5.84, 13.9, 0.08], [9.33, 8.0, 1.82], [8.91, 11.61, 30.88], [6.26, 10.28, 32.62], [3.87, 0.85, 0.01], [1.18, 1.12, 0.36], [-0.11, 6.23, 1.72], [2.53, 6.29, 1.74], [2.33, 3.21, 1.88], [1.91, 6.83, 30.82], [2.95, 2.68, 30.96], [0.32, 2.62, 30.99], [0.76, 4.74, 32.35], [3.45, 4.46, 32.7], [3.03, 8.08, 0.01], [0.34, 8.35, 0.36], [-0.95, 13.46, 1.72], [1.69, 13.52, 1.74], [1.49, 10.44, 1.88], [1.07, 14.06, 30.82], [2.11, 9.91, 30.96], [-0.53, 9.85, 30.99], [-0.08, 11.97, 32.35], [2.61, 11.69, 32.7], [8.32, 8.08, 0.01], [5.64, 8.35, 0.36], [4.35, 13.46, 1.72], [6.98, 13.52, 1.74], [6.78, 10.44, 1.88], [6.36, 14.06, 30.82], [7.4, 9.91, 30.96], [4.77, 9.85, 30.99], [5.22, 11.97, 32.35], [7.9, 11.69, 32.7], [3.91, 4.57, 2.04], [1.3, 6.49, 3.44], [1.28, 3.02, 3.6], [3.95, 4.32, 5.51], [3.9, 0.89, 5.67], [1.29, 2.77, 7.04], [0.4, 6.58, 7.19], [3.9, 0.64, 9.12], [3.02, 4.41, 9.31], [0.37, 6.29, 10.6], [0.33, 2.88, 10.86], [3.0, 4.22, 12.73], [3.02, 0.76, 12.87], [0.45, 2.71, 14.48], [-0.58, 6.45, 14.45], [3.0, 0.7, 16.25], [2.86, 4.25, 16.34], [0.16, 2.86, 18.18], [0.18, 6.27, 18.55], [2.81, 4.38, 19.77], [3.68, 0.62, 19.97], [0.12, 6.54, 21.91], [1.01, 2.75, 22.03], [3.58, 0.85, 23.39], [3.65, 4.29, 23.58], [0.93, 2.99, 25.47], [0.98, 6.43, 25.68], [3.56, 4.52, 27.03], [4.45, 0.74, 27.19], [0.89, 6.65, 29.09], [1.76, 2.89, 29.25], [4.35, 0.95, 30.66], [3.07, 11.8, 2.04], [0.46, 13.72, 3.44], [0.43, 10.26, 3.6], [3.11, 11.54, 5.52], [3.06, 8.11, 5.67], [0.44, 10.01, 7.03], [-0.44, 13.8, 7.22], [3.07, 7.85, 9.1], [2.16, 11.61, 9.33], [-0.44, 13.55, 10.66], [-0.49, 10.11, 10.87], [2.15, 11.58, 12.81], [2.05, 7.83, 12.82], [-0.38, 9.88, 14.42], [-1.3, 13.64, 14.5], [2.08, 8.09, 16.32], [2.01, 11.48, 16.35], [-0.7, 10.1, 18.17], [-0.64, 13.56, 18.39], [1.94, 11.61, 19.77], [2.84, 7.85, 19.98], [-0.72, 13.77, 21.86], [0.17, 9.98, 22.03], [2.75, 8.08, 23.4], [2.8, 11.52, 23.58], [0.08, 10.22, 25.47], [0.13, 13.66, 25.66], [2.72, 11.75, 27.03], [3.62, 7.97, 27.2], [0.05, 13.88, 29.09], [0.92, 10.12, 29.25], [3.51, 8.18, 30.66], [8.36, 11.8, 2.03], [5.76, 13.72, 3.44], [5.72, 10.26, 3.59], [8.42, 11.55, 5.5], [8.36, 8.1, 5.68], [5.76, 9.99, 6.99], [4.86, 13.79, 7.22], [8.38, 7.85, 9.14], [7.5, 11.66, 9.28], [4.86, 13.54, 10.71], [4.91, 10.08, 10.75], [7.41, 11.43, 12.73], [7.43, 8.03, 12.87], [4.93, 9.98, 14.63], [3.96, 13.76, 14.55], [7.42, 7.94, 16.24], [7.33, 11.46, 16.39], [4.64, 10.1, 18.23], [4.67, 13.54, 18.4], [7.26, 11.6, 19.8], [8.15, 7.84, 19.96], [4.57, 13.76, 21.86], [5.47, 9.98, 22.06], [8.04, 8.07, 23.38], [8.1, 11.51, 23.59], [5.38, 10.22, 25.48], [5.43, 13.66, 25.67], [8.01, 11.75, 27.03], [8.91, 7.97, 27.19], [5.34, 13.88, 29.09], [6.21, 10.12, 29.25], [8.8, 8.18, 30.66], [-0.29, 2.84, 2.1], [1.17, 1.02, 3.25], [3.84, 0.56, 3.67], [0.05, 4.76, 3.82], [2.72, 4.74, 3.85], [2.52, 2.61, 5.28], [-0.12, 2.54, 5.34], [1.37, 6.85, 5.45], [4.0, 6.33, 5.97], [0.36, 4.57, 6.8], [3.0, 4.02, 7.32], [0.03, 1.07, 7.49], [2.67, 1.07, 7.48], [1.64, 6.13, 8.88], [4.29, 6.11, 8.95], [1.31, 3.16, 9.09], [3.97, 2.64, 9.62], [0.24, 0.85, 10.53], [2.86, 0.42, 10.89], [4.44, 4.65, 11.08], [1.8, 4.61, 11.09], [1.56, 2.54, 12.6], [4.27, 2.56, 12.63], [0.49, 6.46, 12.68], [3.23, 6.22, 13.13], [4.55, 4.38, 14.57], [1.94, 4.19, 14.5], [1.83, 0.97, 14.56], [4.47, 0.99, 14.56], [3.16, 6.46, 15.83], [1.35, 2.64, 16.43], [3.98, 2.55, 16.55], [4.27, 4.67, 17.96], [1.64, 4.65, 17.98], [2.65, 0.44, 18.22], [5.3, 0.8, 18.49], [3.78, 2.63, 19.48], [1.09, 3.15, 19.98], [4.05, 6.1, 20.1], [1.4, 6.12, 20.21], [2.4, 1.04, 21.58], [5.05, 1.08, 21.61], [2.73, 3.99, 21.76], [0.07, 4.54, 22.29], [3.67, 6.29, 23.06], [1.03, 6.86, 23.66], [4.86, 2.52, 23.75], [2.21, 2.57, 23.8], [2.36, 4.72, 25.21], [-0.28, 4.76, 25.25], [3.54, 0.44, 25.38], [0.88, 0.98, 25.92], [4.51, 2.75, 26.74], [1.86, 3.27, 27.24], [-0.48, 6.2, 27.39], [2.17, 6.25, 27.43], [3.19, 1.14, 28.86], [0.52, 1.15, 28.89], [3.46, 4.19, 29.04], [0.77, 4.64, 29.46], [-0.7, 6.46, 30.61], [-1.13, 10.07, 2.09], [0.33, 8.25, 3.24], [3.0, 7.79, 3.66], [-0.79, 11.99, 3.82], [1.87, 11.97, 3.85], [1.68, 9.84, 5.29], [-0.97, 9.79, 5.32], [0.52, 14.08, 5.46], [3.15, 13.55, 5.99], [-0.49, 11.79, 6.81], [2.15, 11.26, 7.34], [-0.82, 8.34, 7.46], [1.82, 8.3, 7.48], [0.81, 13.37, 8.92], [3.45, 13.26, 9.07], [0.47, 10.37, 9.1], [3.16, 9.86, 9.6], [-0.62, 8.07, 10.55], [1.99, 7.67, 10.85], [3.64, 11.68, 11.29], [0.96, 11.85, 11.12], [0.82, 9.73, 12.6], [-0.28, 13.79, 12.72], [2.34, 13.51, 13.07], [3.68, 11.65, 14.38], [1.05, 11.4, 14.54], [0.93, 8.04, 14.6], [3.51, 8.92, 13.65], [2.33, 13.44, 15.97], [-0.36, 13.75, 16.34], [0.56, 9.74, 16.45], [3.28, 9.73, 16.31], [3.45, 11.83, 17.95], [0.79, 11.8, 17.96], [1.76, 7.62, 18.2], [4.44, 8.06, 18.48], [2.9, 9.84, 19.43], [0.24, 10.36, 19.97], [3.21, 13.3, 20.09], [0.56, 13.34, 20.16], [1.56, 8.26, 21.59], [4.2, 8.32, 21.59], [1.89, 11.2, 21.75], [-0.76, 11.77, 22.28], [2.82, 13.51, 23.05], [0.17, 14.09, 23.64], [4.02, 9.74, 23.75], [1.37, 9.8, 23.8], [1.52, 11.94, 25.21], [-1.13, 11.99, 25.24], [2.7, 7.66, 25.39], [0.04, 8.21, 25.92], [3.67, 9.98, 26.74], [1.02, 10.5, 27.24], [-1.32, 13.43, 27.38], [1.33, 13.48, 27.42], [2.35, 8.37, 28.86], [-0.32, 8.39, 28.89], [2.61, 11.42, 29.04], [-0.07, 11.87, 29.46], [-1.54, 13.69, 30.61], [4.16, 10.07, 2.09], [5.63, 8.25, 3.24], [8.3, 7.78, 3.68], [4.5, 11.99, 3.83], [7.17, 11.97, 3.84], [6.98, 9.83, 5.27], [4.33, 9.78, 5.31], [5.82, 14.08, 5.47], [8.46, 13.57, 5.95], [4.8, 11.78, 6.82], [7.45, 11.27, 7.29], [4.48, 8.34, 7.46], [7.13, 8.29, 7.48], [6.1, 13.38, 8.91], [8.75, 13.35, 8.92], [5.82, 10.37, 9.04], [8.43, 9.87, 9.57], [4.66, 8.07, 10.56], [7.29, 7.72, 10.88], [8.88, 11.88, 11.04], [6.27, 11.84, 11.05], [5.94, 9.82, 12.6], [8.64, 9.78, 12.57], [4.99, 13.83, 12.73], [7.64, 13.45, 13.08], [8.97, 11.6, 14.53], [6.39, 11.41, 14.54], [6.2, 8.2, 14.56], [8.91, 8.25, 14.56], [7.68, 13.46, 16.03], [4.96, 13.76, 16.34], [5.86, 9.79, 16.51], [8.46, 9.76, 16.56], [8.74, 11.88, 18.03], [6.1, 11.83, 18.01], [7.12, 7.66, 18.2], [9.77, 8.06, 18.51], [8.22, 9.85, 19.5], [5.54, 10.35, 20.0], [8.51, 13.32, 20.15], [5.86, 13.35, 20.18], [6.85, 8.26, 21.58], [9.51, 8.3, 21.6], [7.17, 11.22, 21.78], [4.53, 11.76, 22.28], [8.13, 13.52, 23.09], [5.47, 14.09, 23.63], [9.31, 9.74, 23.74], [6.67, 9.79, 23.81], [6.82, 11.94, 25.22], [4.16, 11.99, 25.24], [8.0, 7.65, 25.38], [5.34, 8.22, 25.93], [8.96, 9.98, 26.73], [6.32, 10.5, 27.24], [3.98, 13.43, 27.38], [6.62, 13.48, 27.42], [7.64, 8.37, 28.86], [4.97, 8.39, 28.89], [7.91, 11.42, 29.04], [5.22, 11.87, 29.46], [3.75, 13.69, 30.61], [0.47, 6.39, 16.38]]}, "run_times": ["search for forms and paths on the learned potential PET-MAD (323 atoms): 17,932 s on 16 vCPUs (AMD EPYC).", "r²SCAN relaxations of forms, paths and saddles in the DFT code, 64 runs (323 atoms): 31 to 176 s each on one H100.", "search for forms and paths on the learned potential PET-MAD, 11 runs (239 to 323 atoms): 5 to 7,317 s each on 8 vCPUs (AMD EPYC, Intel Xeon).", "r²SCAN single point, with a search for lower electronic states, in the DFT code, 15 runs (323 atoms): 47 to 56 s each on one H100.", "HSE06 stresses of the perfect crystal, for its lattice, in the DFT code (12 atoms): 42 s on 16 vCPUs (AMD EPYC).", "HSE06 single point, with a search for lower electronic states, in the DFT code, 9 runs (239 to 323 atoms): 80 to 152 s each on one H100.", "r²SCAN electronic permittivity of the perfect crystal (12 atoms): 29 s on 16 vCPUs (AMD EPYC).", "DD-PBE0 stresses of the perfect crystal, for its lattice, in the DFT code (12 atoms): 34 s on 16 vCPUs (AMD EPYC).", "DD-PBE0 single point, with a search for lower electronic states, in the DFT code, 9 runs (239 to 323 atoms): 92 to 190 s each on one H100.", "PBEsol stresses of the perfect crystal, for its lattice, in the DFT code (12 atoms): 10 s on 16 vCPUs (AMD EPYC).", "PBEsol single point, with a search for lower electronic states, in the DFT code, 9 runs (239 to 323 atoms): 16 to 34 s each on one H100.", "r²SCAN single point, with a search for lower electronic states, in the DFT code, 12 runs (239 to 324 atoms): 547 to 1,383 s each on 32 vCPUs (AMD EPYC 9755, Intel Xeon 6975P-C).", "HSE06 single point, with a search for lower electronic states, in the DFT code, 2 runs (240 to 324 atoms): 86 to 142 s each on one H200.", "DD-PBE0 single point, with a search for lower electronic states, in the DFT code, 2 runs (240 to 324 atoms): 99 to 173 s each on one H200.", "PBEsol single point, with a search for lower electronic states, in the DFT code, 2 runs (240 to 324 atoms): 21 to 27 s each on one H200.", "r²SCAN band edges of the perfect crystal (12 atoms): 4 s on 16 vCPUs (AMD EPYC).", "HSE06 band edges of the perfect crystal (12 atoms): 14 s on 16 vCPUs (AMD EPYC).", "DD-PBE0 band edges of the perfect crystal (12 atoms): 16 s on 16 vCPUs (AMD EPYC).", "PBEsol band edges of the perfect crystal (12 atoms): 4 s on 16 vCPUs (AMD EPYC).", "r²SCAN relaxations of forms, paths and saddles in the DFT code, 30 runs (239 atoms): 131 to 2,693 s each on 16 vCPUs (AMD EPYC 9755, Intel Xeon 6975P-C, Intel Xeon Platinum 8375C, Intel Xeon Platinum 8488C)."]}